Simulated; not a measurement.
{"formula": "Sr5Nb4O15", "space_group": "P-3c1", "property": "spin–orbit splittings at the band edges", "method": {"name": "r²SCAN with spin–orbit coupling", "program": "dft", "known_error": "In our tests on 11 semiconductors with no atom heavier than tellurium, r²SCAN's split-off energies were typically 5% under the measured ones (in Carrier and Wei, arXiv:cond-mat/0403409), while its gaps are usually too narrow, and its spin splittings have had only one test against measurement (Sakano et al., arXiv:1205.3005)."}, "notes": ["The bands, and so the gap, were made self-consistent with spin–orbit coupling, with no atom moved.", "The crystal has an inversion, which with time reversal keeps every level twofold, so no band's spins are split.", "The remaining notes are on the crystal's structure and ground state.", "In a wide-gap oxide of Ti, V, Nb, Ta, Mo or W, the gap in r²SCAN is typically 0 to 15% below the measured edge of absorption, by our tests."], "structure": {"cell": {"a": 5.672, "c": 22.955}, "sites": [["Sr", "2a", 0, 0, 0.25], ["Sr", "4d", "1/3", "2/3", 0.0297], ["Sr", "4d", "1/3", "2/3", 0.3583], ["Nb", "4c", 0, 0, 0.0906], ["Nb", "4d", "1/3", "2/3", 0.1972], ["O", "6f", 0.4568, 0, 0.25], ["O", "12g", 0.1024, 0.3321, 0.4444], ["O", "12g", 0.1198, 0.3322, 0.6539]], "relaxed_in": "r²SCAN", "starting_structure": "a measured one from the Crystallography Open Database"}, "values": {"r²SCAN_gap_without_the_coupling_eV": 3.42, "r²SCAN_gap_with_the_coupling_eV": 3.4, "valence_top_at": "M", "conduction_bottom_at": "Γ", "valence_spin_splitting_meV": 0, "valence_spin_splitting_coefficient_α_eV_Å": 0, "conduction_spin_splitting_meV": 0, "conduction_spin_splitting_coefficient_α_eV_Å": 0}, "measured": ["Measured: band gap 4.04 eV (powder, diffuse reflectance onset).", "Measured: optical gap 4.04 eV (at an unstated temperature, from the onset of diffuse reflectance, on a powder)."], "ground_state": {"method": "r²SCAN", "program": "dft", "energy_above_hull_meV_per_atom": 0, "magnetic_order": "none"}, "notes_on_the_results": {"notes": ["Without the coupling, neither edge is a threefold level that lies clear of the other bands, so no split-off energy is given."]}, "run_times": {"this_property": ["r²SCAN+SOC single point with band energies (48 atoms, 16 k-points, with a search for the band edges): 50 min on 16 vCPUs (AMD EPYC)."]}}